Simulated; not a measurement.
{"formula": "Ba4RhO6", "space_group": "I4/mmm", "property": "optical response and colour of a metal", "method": {"name": "r²SCAN", "program": "dft", "known_error": "In our tests on 21 metals, its reflectance near 633 nm missed the measured one by 4 percentage points in the median, but by 19 to 28 in copper, TiN and AuAl₂, and in an earlier test by 38 in VN."}, "notes": ["The spectrum is that of independent particles, without local fields or spin–orbit coupling. The free electrons' damping isn't calculated, but taken as 0.1 eV. The transitions between bands are smeared by 0.1 eV, and their lifetimes, which would smooth peaks and dips, are left out.", "A reflectance is a flat surface's at normal incidence, and the colour is that of its mirror reflection in daylight. They and ε are means over polarisations. The film is free-standing and has that mean ε, and the sunlight is AM1.5G. The sphere is far smaller than the wavelength, and a value for a range is a mean over photon energy. The dip is the lowest clear local minimum from 390 to 750 nm, and its place is only rough.", "These are the figures of the magnetic order that is given, and can change much with that order. The plasma energy and colour can be far off if the moments are false.", "The lowest plasmon is taken as the first energy at which ε₁ rises through zero with an ε₂ under 2, or under 5 if that zero is sharp. The strongest peak of energy loss can lie far higher.", "The remaining notes are on the crystal's structure and ground state.", "Without a U, r²SCAN can turn an insulating oxide or halide with moments into a metal.", "r²SCAN can give a metal moments that are too large, or that the real one lacks, and can choose the wrong order."], "caution": "The crystal's structure or ground state is in some doubt; see the notes after the results.", "values": {"unscreened_plasma_energy_of_free_electrons_eV": 1.98, "least_unscreened_plasma_energy_over_polarisations_eV": 0.04, "polarisation_of_plasmon_and_onset": "across c", "lowest_plasmon_eV": 1.01, "interband_onset_eV": 1.45, "width_of_clear_window_above_plasmon_eV": 0.44, "reflectance_percent": {"450 nm": 15, "550 nm": 12, "633 nm": 15, "650 nm": 17}, "permittivity_at_633_nm": {"ε1": 3.4, "ε2": 2.5}, "dip_in_reflectance": {"wavelength_nm": 600, "reflectance_percent": 12}, "interband_ε2": {"0.5 eV": 0.05, "0.75 eV": 0.02, "1 eV": 0.17, "1.25 eV": 0.91, "1.5 eV": 1.6, "2 eV": 2.2, "3 eV": 1.8, "5 eV": 3.9}, "colour_CIELAB": {"L*": 42, "a*": 4, "b*": -5, "C*": 7}, "sunlight_absorbed_by_an_opaque_piece_percent": 80, "daylight_through_a_10_nm_film_percent": 82, "width_of_hyperbolic_range_eV": 0.65, "absorption_of_a_small_sphere_in_water_um2_per_um3": {"400 to 700 nm": 7.5, "700 to 1350 nm": 4.3}, "mean_interband_ε2_from_800_to_2500_nm": 0.51}, "structure": {"cell": {"a": 3.984, "c": 24.274}, "sites": [["Ba", "4e", 0, 0, 0.1941], ["Ba", "4e", 0, 0, 0.4203], ["Rh", "2a", 0, 0, 0], ["O", "4c", 0, 0.5, 0], ["O", "4e", 0, 0, 0.0847], ["O", "4e", 0, 0, 0.3051]], "relaxed_in": "r²SCAN", "starting_structure": "a calculated one, made by putting other elements into a structure from the Materials Project or the Crystallography Open Database and relaxing it with the learned potential PET-OMat"}, "ground_state": {"method": "r²SCAN", "program": "dft", "energy_above_hull_meV_per_atom": 15, "magnetic_order": "ferromagnetic", "kind_of_order_is_decided_in_this_method": false}, "notes_on_the_results": {"notes": ["The free electrons' plasma energy is 1.98 eV (2.4 across c and 0.0 along c). The plasmon is given for light polarised across c, where the crystal conducts best. With the transitions between bands, the lowest plasmon lies at 1.01 eV, where that polarisation's ε₁ rises through zero and ε₂, with the free electrons' part, is 0.71. By axis, the lowest plasmons are: 1.01 eV across c and none under 8 eV along c.", "Up to 8 eV, the mean ε₂ of the transitions between bands has local peaks of 2.8 at 1.8 eV, 1.8 at 2.9 eV and 3.8 at 5.0 eV. For light polarised across c, the ε₂ of the transitions between bands first reaches 1 at 1.45 eV. It stays under 1 from the plasmon up to 1.45 eV, which is a clear window of 0.44 eV.", "At 633 nm, depending on the polarisation, it reflects 12% across c and 21% along c, a contrast of 9 points.", "Between 0.5 and 5 eV, a small sphere of it in water absorbs with its most prominent peak at 0.81 eV, where its cross-section for each volume is 52 μm² per μm³ and ε is −3.5 + 1.1i for the polarisation that absorbs most. The sphere's plasmon needs ε₁ near −3.5 and a small ε₂.", "From 0.3 eV, the lowest energy that is looked at, to 0.95 eV the crystal is hyperbolic: ε₁ is negative for one polarisation and positive for another, and in both larger in size than ε₂. The loss matters least at 0.60 eV, where ε is −11 + 2.7i across c and 6.5 + 0.02i along c. Its upper end is set by the negative ε₁, and just beyond it ε is −0.69 + 0.75i across c.", "The remaining notes are on the crystal's structure and ground state.", "The crystal lies 15 meV per atom above another structure of this formula, one built by analogy with a form of Sr₄RhO₆, in space group R-3c.", "The magnetic order is undecided, since the lowest states are too close to rank with confidence.", "The ground state leaves out spin–orbit coupling, which is strong on Rh, and can change or remove the moments, and with them the order and any gap."]}, "run_times": {"this_property": ["r²SCAN single point with independent-particle optics (11 atoms, 484 k-points, 242-point k-mesh for the optics, 130 bands, k·p interpolation between the k-points, spin-polarised): 59 s on 16 vCPUs (AMD EPYC)."]}}